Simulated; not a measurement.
{"formula": "Ge4TeSe3", "space_group": "R3m", "property": "point defect", "of": {"defect": "Te on Se's site"}, "method": {"name": "r²SCAN+rVV10 supercell at one k-point, searched from several starting structures in PBEsol, corrected for its size, and set against HSE06's band edges", "program": "VASP 6.6.1, with our DFT code for the band edges and the permittivity, and pydefect 0.10.1 for the correction", "known_error": "This sort of defect wasn't checked systematically, but donors' levels deeper than 0.1 eV were 0.4 eV from measured ones on average, and anion vacancies' 0.6 eV; formation energies were 0.5 eV off for Schottky and Frenkel pairs, nearly all in halides, and a like calculation of neutral oxygen vacancies was 0.8 eV off."}, "notes": ["An electron that might trap itself beside it wasn't sought. Only the nearest neighbours are listed, so longer bonds may be left out.", "The remaining notes are on the crystal's structure and ground state.", "The ground state's two gaps alone don't show whether spin–orbit coupling has inverted the bands.", "With spin–orbit coupling a gap in r²SCAN+rVV10 is usually too narrow, unless the bands are inverted, so it needn't be nearer the real one than the gap without."], "caution": "Some of these results are doubtful; see the notes after them.", "structure": {"cell": {"a": 7.955, "c": 10.702}, "sites": [["Ge", "3a", 0, 0, 0], ["Ge", "9b", 0.1599, 0.8401, 0.3338], ["Te", "3a", 0, 0, 0.5296], ["Se", "9b", 0.1672, 0.8328, 0.8763]], "relaxed_in": "r²SCAN+rVV10", "starting_structure": "an ordered model of a disordered alloy, made by putting other elements into a structure from the Materials Project or the Crystallography Open Database and relaxing it with the learned potential PET-OMat"}, "values": {"stable_charges": null, "transition_levels": null, "formation_energy_with_fermi_level_at_valence_band_top_eV": null, "formation_energy_with_fermi_level_in_mid_gap_eV": null}, "ground_state": {"method": "r²SCAN+rVV10", "program": "our DFT code", "energy_above_hull_meV_per_atom": 65, "magnetic_order": "none"}, "notes_on_the_results": {"notes": ["Charges from +2 to −2 were calculated, in a supercell of 48 atoms whose images lie 9.9 Å apart. There, at one mean-value k-point, away from Γ, VASP relaxed 27 defect structures with PBEsol, and then, with r²SCAN+rVV10, the best at each charge that the defect held. A relaxation stops, often at its first step in the second functional, once it is predicted to gain under 4 meV more in the first or 8 meV in the second, and that gain is counted. One that runs out of steps may have up to 50 meV left. The size correction (after Kumagai and Oba) uses a static permittivity of 30 to 68 by axis, from our DFT code's perturbation theory with r²SCAN. That functional gives this crystal a direct gap of only 0.25 eV, so the permittivity is a rough one, from a coarse k-mesh that avoids the points of high symmetry.", "The band edges are HSE06's, by our DFT code, 0.4 eV apart. Aligned by the mean electrostatic potential, HSE06's valence-band top lies 0.03 eV below r²SCAN+rVV10's, and its conduction-band bottom 0.11 eV above r²SCAN+rVV10's, whose gap is 0.22 eV with the supercell's settings. These values leave out spin–orbit coupling, which narrows the ground state's gap by 0.11 eV. Unless it is said below, a deep level stays put while those edges move, so its depth changes by that edge's shift.", "The defect's levels aren't settled, since at a charge of −2 the whole cell rearranged. Started from the same rearrangement, the perfect supercell gains nothing that matters in PBEsol, so the rearrangement is the defect's own, and reaches too far for this cell.", "The study goes on without counting those runs of the defect, so none of the numbers below is settled. The states that are counted give no level in the gap.", "At a charge of 0, it has 6 Ge at 2.72 to 3.24 Å, where Se had 5 Ge at 2.61 to 3.24 Å.", "Formation energy, not settled: 0.32 eV with the Fermi level in mid-gap (0.32 eV at the valence-band top and 0.32 eV at the conduction-band bottom), under the conditions of growth that favour the defect most, with chemical potentials, counted from the elements at 0 K, of −0.14 eV for Te and −0.48 eV for Se, in equilibrium with solid GeTe from Alexandria. These energies put the crystal 65 meV per atom above its competing phases of other formulas, so it is taken as level with them, which narrows the chemical potentials' range or fixes them.", "At a charge of −2 at least one starting structure didn't settle, or rearranged the whole cell, and is left out.", "These further numbers aren't settled. Another state at a charge of −2 isn't counted, since the whole cell rearranged. If it is counted, then by r²SCAN+rVV10's own states, at 0, −1 and −2, (0/−2) lies 0.02 eV below the conduction-band bottom.", "The remaining notes are on the crystal's structure and ground state.", "In r²SCAN+rVV10, a gap as narrow as this crystal's is often half the real one, or less."]}, "run_times": {"this_property": ["Our DFT code, r²SCAN single point, 2 runs (8 atoms): 5 s (54 k-points) and 8 s (200 k-points) on 4 vCPUs (AMD EPYC).", "Our DFT code, r²SCAN single point with band energies, 5 runs (8 atoms): from 7 s (112 k-points, bands at 27 k-points) to 14 s (112 k-points, bands at 101 k-points) on 4 vCPUs (AMD EPYC), summing to 44 s.", "Our DFT code, HSE06 single point with band energies, 3 runs (8 atoms, 108 k-points, bands at 3 k-points): 64 to 75 s each on 16 vCPUs (AMD EPYC), summing to 3.5 min.", "Our DFT code, r²SCAN DFPT permittivity and Born charges with their ground state (8 atoms, 50 k-points): 2.8 min on 4 vCPUs (AMD EPYC).", "Our DFT code, r²SCAN DFPT Γ-point phonons with their ground state (8 atoms, 50 k-points): 23 s on 16 vCPUs (AMD EPYC).", "pydefect, finite-size charge corrections, 29 runs: 2 to 3 s each on 4 vCPUs, summing to 59 s.", "Its runs, timed or not, include those on the perfect crystal, and any on an element, but not those behind its hull of competing phases."]}}